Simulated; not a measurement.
{"formula": "PdNF", "space_group": "P-1", "property": "surface energy and work function", "of": {"face": "(1 1 0)", "termination": "PdNF, with PdNF at 2.76 Å beneath it as cut"}, "method": {"name": "r²SCAN+rVV10 on a slab", "program": "dft", "known_error": "In our r²SCAN tests, work functions were 0.2 eV too low on average and up to 0.7 (37 faces of 16 crystals), and five elements' mean surface energies within 21% of measurement; compounds' are untested."}, "notes": ["The surface stress is rough: in our test on one face of a metal, it went from 0.8 to 1.9 N/m with the mesh and the thickness.", "The cut breaks no bond between nearest neighbours.", "The slab is bare and stoichiometric. A learned potential (PET-OMat) chose its cut and starting positions, from which r²SCAN+rVV10 relaxed it. A reconstruction may have been missed, and no other thickness was tried."], "caution": "Some of these results are doubtful; see the notes after them.", "values": {"surface_energy_J_per_m2": 0.3, "work_function_eV": 5.26, "tensile_surface_stress_averaged_over_directions_N_per_m": 0.9, "outer_atoms_move_out_from_slab_middle_A": {"F": 0.03, "Pd": 0.04, "N": 0.13}}, "structure": {"cell": {"a": 3.085, "b": 5.086, "c": 5.495, "alpha": 83.25, "beta": 75.62, "gamma": 78.21}, "sites": [["Pd", "2i", 0.2125, 0.2888, 0.099], ["N", "2i", 0.0389, 0.4538, 0.4086], ["F", "2i", 0.419, 0.1053, 0.7792]], "relaxed_in": "r²SCAN+rVV10", "starting_structure": "a calculated one from the Alexandria database", "slab": {"atoms": 30, "thickness_A": 13.8, "surface_cell": {"a": 5.38, "b": 5.5, "gamma": 91.8}}}, "ground_state": {"method": "r²SCAN+rVV10", "program": "dft", "energy_above_hull_meV_per_atom": 111, "magnetic_order": "none"}, "notes_on_the_results": {"notes": ["The atoms of so soft a crystal can stay where the learned potential left them, with forces under the limit, so the outer atoms' moves are unsure."]}, "run_times": {"this_property": ["The learned potential PET-OMat, first guess at the structure, which DFT may not use (6 atoms): 12 s on 4 vCPUs (AMD EPYC).", "The learned potential PET-OMat, screening and relaxations of candidate slabs, 3 runs (at most 112 atoms): from 63 s (1 face) to 5.1 min (15 faces) on 16 vCPUs (AMD EPYC), summing to 7.7 min.", "r²SCAN+rVV10 relaxation in a fixed cell, 3 runs (30 atoms, cell with vacuum): from 76 s to 3.2 min (both of those: 56 k-points, 7 steps) on 16 vCPUs (Intel Xeon), summing to 6.3 min.", "r²SCAN+rVV10 single point, 6 runs: from 24 s (6 atoms, 2,640 k-points) to 1.7 min (30 atoms, 110 k-points, cell with vacuum) on 16 vCPUs (Intel Xeon), summing to 5.5 min.", "Together these used 5.2 vCPU-hours.", "These runs were for 3 cuts of its faces together."]}}